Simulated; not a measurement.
{"material": "amorphous Zn₇₉Al₂₁ oxide", "family": "amorphous oxide semiconductors", "design": {"base": "Zn", "second": "Al", "second_percent": 21, "third": null, "third_percent": 0, "fourth": null, "fourth_percent": 0}, "nominal_atomic_percent": {"Al": 9.98, "O": 52.49, "Zn": 37.53}, "method": "One cell of this glass, which learned potentials quenched from the melt and DFT then relaxed. One cell's values scatter about the glass's. Springs kept the hot anions from pairing. So fast a quench leaves more disorder than a real glass has, and the composition may really crystallise or unmix. VASP then calculated the cells in r²SCAN+rVV10 at one k-point, without spin. A cell counts as relaxed if no force is over 0.15 eV/Å. A learned potential proposes how the ions follow a strain or a field, and directions in which it slides are pinned. That can leave one cell's modulus a fifth too high. The moduli are Voigt's averages, an upper bound. Neighbours are counted within 1.32 times the cation's usual distance to its three nearest anions, and their means are over the cations. The mean bond length averages each kind of bond's median. The formation energy is from the elements' crystals and molecules, whose runs had their own cutoff and k-meshes, with no correction. The electrons' responses are plain r²SCAN's. The spectrum is of independent electrons on a finer mesh, with the empty bands raised by HSE06's shift. Tauc's line is fitted where α is 30,000 to 200,000 per cm, and no gap is given where it ends well below the cells' lowest transitions. The index is at 633 nm, from ε∞ in a finite field, with that spectrum's dispersion.", "check_against_measurements": {"summary": "Against measurements on dense films and bulk glasses of oxides and oxynitrides, this method's mean error, and its root-mean-square error in a change, were: density 1% low and 5% (45 cases); Young's modulus 18% low and 21% (29 cases); index 1% high and 3% (34 cases); dielectric constant κ 3% low and 37% (76 cases); Tauc gap 13% low and 23% (31 cases, and 1 with no value). Over amorphous materials of all sorts, they were 1% high and 2% for 50 bond lengths, and 1% high and 13% for 53 coordination numbers. No formation energy or thermal conductivity was compared.", "properties": {"density": {"bar": "met", "least_change_taken_as_resolved": "12%"}, "Young's modulus": {"bar": "missed, with an error in a change of 21% (23% among films), against a bar of 11% and 64% for predicting no change", "least_change_taken_as_resolved": "26%"}, "refractive index": {"bar": "missed, with an error in a change of 4.1% among films, against a bar of 3.5% and 19% for predicting no change", "least_change_taken_as_resolved": "7%"}, "dielectric constant κ": {"bar": "missed, with an error in a change of 37% (45% among films), against a bar of 15% and 90% for predicting no change", "least_change_taken_as_resolved": "57%"}, "mean bond length": {"bar": "missed, with an error in a change of 2.7% among films, against a bar of 2% and 22% for predicting no change", "least_change_taken_as_resolved": "4%"}, "mean coordination number": {"bar": "missed, with an error in a change of 13% (15% among films), against a bar of 10% and 69% for predicting no change", "least_change_taken_as_resolved": "17%"}}}, "atoms_in_the_cell": {"Al": 10, "O": 52, "Zn": 37}, "density_g_per_cm3": 4.747, "youngs_modulus_gpa": 90.653, "mean_coordination": 4.043, "mean_bond_length_angstrom": 1.934, "formation_energy_ev_per_atom": -1.938, "bulk_modulus_gpa": 87.493, "shear_modulus_gpa": 34.149, "failures": [], "structure_from_the_learned_potential": {"cubic_cell_side_angstrom": 10.751, "positions_angstrom": {"Al": [[1.615, 5.166, 9.591], [1.488, 4.859, 4.563], [5.509, 1.479, 0.333], [4.828, 8.99, 10.609], [0.774, 9.803, 6.464], [2.415, 9.239, 3.914], [4.072, 3.798, 5.857], [0.689, 10.339, 1.58], [10.406, 4.575, 7.192], [1.578, 2.002, 7.396]], "O": [[0.692, 1.315, 1.5], [8.762, 5.188, 7.427], [9.159, 1.811, 3.434], [3.835, 5.069, 2.046], [9.955, 10.344, 7.075], [6.817, 8.534, 6.372], [5.656, 5.4, 10.045], [1.761, 3.385, 3.639], [3.528, 7.873, 4.044], [2.04, 1.601, 9.096], [10.138, 9.544, 2.565], [4.462, 7.795, 1.091], [5.221, 1.862, 9.403], [10.063, 1.09, 9.544], [0.983, 9.019, 4.922], [3.688, 9.33, 9.344], [9.74, 4.239, 2.485], [3.331, 10.717, 4.173], [8.491, 5.457, 10.546], [0.043, 4.753, 5.518], [2.997, 5.137, 5.452], [5.811, 6.478, 4.283], [0.784, 4.123, 10.72], [7.402, 7.736, 1.421], [1.641, 0.561, 6.444], [5.106, 10.69, 6.721], [5.808, 9.705, 3.247], [10.627, 7.109, 1.328], [0.447, 5.633, 8.365], [1.167, 6.284, 3.599], [2.02, 9.313, 2.192], [5.469, 10.464, 0.592], [7.659, 3.989, 4.77], [6.913, 4.57, 2.079], [3.127, 4.529, 8.998], [4.396, 1.916, 1.62], [4.148, 7.213, 7.409], [0.078, 2.874, 7.442], [3.187, 2.581, 6.803], [0.842, 9.688, 10.671], [8.35, 10.15, 0.57], [1.302, 9.04, 7.97], [7.642, 0.108, 8.48], [7.84, 0.085, 5.026], [5.364, 4.455, 6.866], [9.223, 8.169, 9.464], [4.718, 3.158, 4.363], [6.073, 8.303, 9.508], [2.346, 6.703, 10.207], [7.156, 2.239, 0.572], [7.683, 2.305, 7.028], [8.859, 6.848, 3.999]], "Zn": [[2.62, 7.765, 8.509], [7.9, 6.18, 2.405], [8.123, 3.069, 2.391], [8.159, 9.869, 6.775], [7.396, 7.233, 5.152], [1.543, 7.944, 0.698], [7.667, 9.349, 9.583], [3.494, 3.258, 2.74], [9.322, 1.516, 7.777], [10.386, 9.712, 9.044], [10.626, 7.709, 3.428], [5.216, 7.804, 2.894], [9.085, 10.652, 3.6], [3.523, 0.748, 5.894], [0.205, 2.635, 2.834], [6.033, 10.043, 5.118], [2.175, 10.449, 9.333], [8.015, 2.066, 5.096], [4.713, 5.529, 8.325], [0.656, 2.201, 10.488], [6.96, 6.812, 10.481], [6.2, 1.226, 7.834], [5.944, 4.53, 3.79], [3.679, 2.762, 8.927], [5.247, 8.85, 7.697], [7.26, 4.23, 6.759], [8.452, 1.125, 10.47], [6.988, 9.702, 1.774], [4.415, 0.337, 2.674], [4.112, 5.926, 0.378], [2.883, 6.401, 2.887], [6.974, 4.183, 0.104], [4.158, 6.736, 5.528], [10.231, 5.235, 0.91], [9.331, 6.305, 8.945], [9.309, 8.389, 0.809], [9.322, 4.917, 4.316]]}}, "structure_relaxed_by_dft": {"cubic_cell_side_angstrom": 10.719, "positions_angstrom": {"Al": [[1.605, 5.16, 9.557], [1.497, 4.849, 4.537], [5.497, 1.466, 0.335], [4.797, 8.947, 10.592], [0.759, 9.773, 6.443], [2.422, 9.213, 3.911], [4.07, 3.778, 5.833], [0.691, 10.315, 1.587], [10.374, 4.588, 7.162], [1.577, 2.009, 7.383]], "O": [[0.696, 1.321, 1.497], [8.732, 5.21, 7.381], [9.123, 1.799, 3.423], [3.868, 5.034, 2.068], [9.908, 10.321, 7.033], [6.788, 8.489, 6.368], [5.634, 5.366, 10.0], [1.754, 3.356, 3.644], [3.548, 7.865, 4.042], [2.047, 1.608, 9.076], [10.117, 9.514, 2.572], [4.428, 7.749, 1.099], [5.234, 1.877, 9.379], [10.049, 1.088, 9.494], [0.985, 8.976, 4.908], [3.671, 9.303, 9.323], [9.695, 4.221, 2.46], [3.316, 10.701, 4.169], [8.461, 5.444, 10.5], [0.056, 4.76, 5.493], [3.007, 5.121, 5.419], [5.815, 6.451, 4.264], [0.777, 4.118, 10.684], [7.367, 7.714, 1.441], [1.626, 0.562, 6.441], [5.079, 10.657, 6.718], [5.786, 9.688, 3.241], [10.595, 7.095, 1.319], [0.448, 5.648, 8.333], [1.189, 6.26, 3.553], [2.035, 9.296, 2.187], [5.454, 10.42, 0.593], [7.62, 3.983, 4.747], [6.891, 4.551, 2.044], [3.106, 4.523, 8.954], [4.363, 1.902, 1.596], [4.123, 7.208, 7.384], [0.081, 2.89, 7.42], [3.185, 2.581, 6.792], [0.834, 9.659, 10.65], [8.334, 10.121, 0.58], [1.281, 9.015, 7.952], [7.609, 0.111, 8.482], [7.793, 0.088, 5.02], [5.35, 4.45, 6.84], [9.182, 8.161, 9.43], [4.721, 3.104, 4.356], [6.038, 8.254, 9.496], [2.341, 6.676, 10.192], [7.147, 2.216, 0.582], [7.665, 2.302, 7.005], [8.847, 6.822, 3.995]], "Zn": [[2.589, 7.737, 8.484], [7.9, 6.145, 2.397], [8.097, 3.028, 2.329], [8.115, 9.828, 6.77], [7.392, 7.185, 5.16], [1.556, 7.923, 0.714], [7.616, 9.313, 9.576], [3.473, 3.22, 2.735], [9.309, 1.517, 7.727], [10.346, 9.7, 9.026], [10.604, 7.684, 3.441], [5.241, 7.774, 2.879], [9.048, 10.606, 3.605], [3.507, 0.765, 5.882], [0.191, 2.627, 2.833], [5.992, 10.002, 5.111], [2.165, 10.429, 9.321], [7.947, 2.064, 5.058], [4.695, 5.532, 8.291], [0.651, 2.203, 10.458], [6.931, 6.778, 10.467], [6.183, 1.236, 7.8], [5.9, 4.508, 3.731], [3.687, 2.763, 8.913], [5.21, 8.84, 7.697], [7.237, 4.231, 6.731], [8.416, 1.099, 10.39], [6.981, 9.689, 1.792], [4.389, 0.321, 2.654], [4.094, 5.872, 0.376], [2.914, 6.405, 2.864], [6.95, 4.153, 0.076], [4.173, 6.719, 5.51], [10.205, 5.233, 0.907], [9.302, 6.314, 8.907], [9.281, 8.37, 0.819], [9.294, 4.875, 4.298]]}}, "run_times": ["melt and quench on the learned potential PET-MAD-S 1.6 (with VASP's single points, to correct its pressure), 6 runs (99 to 101 atoms): 1,767 to 5,198 s each on 16 vCPUs (AMD EPYC, Intel Xeon).", "r²SCAN+rVV10 relaxation in VASP, 6 runs (99 to 101 atoms): 548 to 3,212 s each on 16 vCPUs (AMD EPYC, Intel Xeon).", "r²SCAN response to a field in VASP, 4 runs (99 to 101 atoms): 1,363 to 2,701 s each on 16 vCPUs (AMD EPYC, Intel Xeon).", "r²SCAN+rVV10 force constants in VASP, 4 runs (99 to 101 atoms): 965 to 1,605 s each on 16 vCPUs (AMD EPYC).", "r²SCAN+rVV10 elastic constants in VASP, 6 runs (99 to 101 atoms): 1,852 to 3,155 s each on 16 vCPUs (AMD EPYC, Intel Xeon).", "HSE06 levels in VASP, 4 runs (99 to 101 atoms): 172 to 322 s each on 16 vCPUs (AMD EPYC, Intel Xeon).", "r²SCAN optical spectrum in VASP, 4 runs (99 to 101 atoms): 933 to 2,316 s each on 16 vCPUs (AMD EPYC, Intel Xeon)."]}